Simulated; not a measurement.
{"formula": "MnNiIr2", "space_group": "I4/mmm", "property": "plasma frequency and Fermi velocity", "method": {"name": "r²SCAN", "program": "The DFT code and BoltzTraP2 26.3.1", "known_error": "In our tests on 28 metals, its plasma frequencies missed the measured ones by 13% in the median and were mostly too high, most of all in the magnets Fe and FeSn, at 1.7 and 2.6 times the measured."}, "notes": ["BoltzTraP2 interpolated the bands from 1183 irreducible k-points. The sums over the Fermi surface are at 300 K, without spin–orbit coupling. The plasma frequency is Drude's, unscreened. All electrons are taken to have one mean free path λ, which isn't calculated. Correlations that make electrons heavier are left out.", "These are the figures of the magnetic order that is given, and can change much with that order.", "The remaining notes are on the crystal's structure and ground state.", "r²SCAN can give a metal moments that are too large, or that the real one lacks, and can choose the wrong order."], "structure": {"cell": {"a": 3.795, "c": 7.251}, "sites": [["Mn", "2a", 0, 0, 0], ["Ni", "2b", 0, 0, 0.5], ["Ir", "4d", 0, 0.5, 0.25]], "relaxed_in": "r²SCAN", "starting_structure": "a calculated one from the Alexandria database"}, "values": {"plasma_frequency_eV": 4.99, "rms_fermi_velocity_1e5_m_per_s": 4.07, "resistivity_times_mean_free_path_1e-16_ohm_m2": 9.1, "lowest_plasma_frequency_eV": 3.74, "highest_plasma_frequency_eV": 5.5, "resistivity_times_mean_free_path_along_best_axis_1e-16_ohm_m2": 7.81, "resistivity_times_mean_free_path_along_worst_axis_1e-16_ohm_m2": 13.6}, "ground_state": {"method": "r²SCAN", "program": "dft", "energy_above_hull_meV_per_atom": 51, "magnetic_order": "antiferromagnetic"}, "notes_on_the_results": {"notes": ["The plasma frequency is 5.50 eV in the ab plane and 3.74 along c, with a root mean square of 4.99. On their own k-mesh, these sums have 0.75 states per eV and atom at the Fermi level.", "The resistivity times λ is 7.81 × 10⁻¹⁶ Ω m² in the ab plane and 13.6 along c, with a harmonic mean of 9.10."]}, "run_times": {"this_property": ["r²SCAN single point with band energies, 8 runs (8 atoms, 810 k-points, spin-polarised): from 6 s (bands at 84 k-points) to 43 s (bands at 320 k-points) on 16 vCPUs, summing to 3.5 min.", "BoltzTraP2, band interpolation and Boltzmann transport, 4 runs (8 atoms, 20 bands): from 6 s (84 irreducible k-points) to 24 s (1,183 irreducible k-points) on 4 vCPUs (AMD EPYC), summing to 45 s.", "Together these used 60 vCPU-minutes."]}}